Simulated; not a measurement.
{"formula": "Eu2AgGa7", "space_group": "P-4m2", "property": "relaxed structure and formation energy", "method": {"name": "r²SCAN", "program": "dft", "known_error": "On alloys and other crystals with few anions or none in our tests, it missed measured formation enthalpies by 0.05 eV per atom and volumes by 1.5% on average. Its competing phases and elements may have used any of our builds. Put on one zero, their energies agreed within 0.13 meV per atom in nine of ten, but about one magnetic run in fifty ended in another state."}, "notes": ["A learned potential took the relaxation's first steps, and DFT finished it. No distortion of lower symmetry was looked for, except any that an order of spins or orbitals brings, so the crystal may be unstable against one.", "The hull is built from a list of measured and predicted phases of these elements, in the same method. Most of those were relaxed by a learned potential and then loosely by DFT, which in a few left the potential's cell as it was.", "In our tests the cohesive energies of 22 transition metals missed by 0.4 eV per atom on average, and a compound carries its elements' errors in proportion.", "The states at the Fermi level are averaged over about 0.1 eV.", "A label such as Ga1 counts that element's sites, in the structure's order.", "Our list of phases has no other structure of this formula, so none was compared.", "The relaxed crystal is itself among the listed phases, one from the Materials Project.", "r²SCAN puts Eu's filled 4f levels too high, which narrows the gap of a compound of divalent Eu or closes it, and its volume can be 5% too small.", "r²SCAN can choose the wrong magnetic order in a metal."], "caution": "Some of these results are doubtful; see the notes after them.", "values": {"formation_energy_eV_per_atom": -0.488, "energy_above_hull_meV_per_atom": 0, "cohesive_energy_eV_per_atom": 3.2, "band_gap_eV": 0.0, "states_at_fermi_level_per_eV_per_atom": 0.33, "unenhanced_sommerfeld_coefficient_mJ_per_K2_per_mol_of_atoms": 0.78, "density_g_per_cm3": 7.41, "volume_Å3_per_atom": 20.17, "magnetic_order": "antiferromagnetic", "kind_of_order_is_decided_in_this_method": false, "net_moment_μB_per_formula_unit": 0.0, "dimensions_of_bonding": 3, "is_polar": false, "nearest_neighbours_Å": {"Ga–Ga": 2.48, "Ag–Ga": 2.61, "Eu–Ga": 3.29}, "neighbours": {"Eu": "14 Ga at 3.29 to 3.49 Å and 2 Ag at 3.49 Å", "Ag": "8 Ga (4 at 2.61 and 4 at 3.06 Å) and 4 Eu at 3.49 Å [distorted cuboctahedron]", "Ga1": "4 Ga at 2.61 Å, 4 Ag at 3.06 Å and 4 Eu at 3.49 Å [distorted cuboctahedron]", "Ga2 and Ga3": "8 Ga (4 at 2.60 and 4 at 3.06 Å) and 4 Eu at 3.42 Å [distorted cuboctahedron]", "Ga4": "5 Ga (1 at 2.48 and 4 at 2.60 Å) and 4 Eu at 3.29 Å", "Ga5": "3 Ga (1 at 2.48 and 2 at 2.61 Å), 2 Ag at 2.61 Å and 4 Eu at 3.32 Å"}, "lowest_mixture_of_other_formulas": [{"formula": "EuGa4", "space_group": "I4/mmm", "share_of_atoms": 0.5, "formation_energy_eV_per_atom": -0.504, "structure_is_from": "the Materials Project"}, {"formula": "EuAgGa3", "space_group": "I-4m2", "share_of_atoms": 0.5, "formation_energy_eV_per_atom": -0.467, "structure_is_from": "the Materials Project"}], "energy_above_that_mixture_meV_per_atom": -2}, "structure": {"cell": {"a": 4.329, "c": 10.766}, "sites": [["Eu", "2g", 0, 0.5, 0.2541], ["Ag", "1a", 0, 0, 0], ["Ga", "1b", 0.5, 0.5, 0], ["Ga", "1c", 0.5, 0.5, 0.5], ["Ga", "1d", 0, 0, 0.5], ["Ga", "2g", 0, 0.5, 0.6344], ["Ga", "2g", 0, 0.5, 0.8646]], "relaxed_in": "r²SCAN", "before_relaxation": {"source": "a calculated one from the Materials Project", "space_group": "P-4m2", "cell": {"a": 4.323, "c": 10.812}, "sites": [["Eu", "2g", 0, 0.5, 0.2548], ["Ag", "1a", 0, 0, 0], ["Ga", "1b", 0.5, 0.5, 0], ["Ga", "1c", 0.5, 0.5, 0.5], ["Ga", "1d", 0, 0, 0.5], ["Ga", "2g", 0, 0.5, 0.6341], ["Ga", "2g", 0, 0.5, 0.8635]]}}, "notes_on_the_results": {"notes": ["The formation energy is relative to distorted bcc Eu (antiferromagnetic in r²SCAN), fcc Ag and α-Ga.", "The magnetic order is undecided, since the lowest states are too close to rank with confidence."]}, "run_times": {"relaxation_and_ground_state": ["The learned potential PET-OMat, first guess at the structure, which DFT may not use (10 atoms): 8 s on 4 vCPUs (Intel Xeon).", "r²SCAN single point, 12 runs (spin-polarised): from 20 s (10 atoms, 64 k-points) to 5.3 min (20 atoms, 96 k-points, light settings) on 4 vCPUs, summing to 19 min.", "r²SCAN relaxation (10 atoms, 196 k-points, spin-polarised, 5 steps): 31 s on 4 vCPUs (AMD EPYC 9R45).", "r²SCAN single point with band energies (10 atoms, 432 k-points, bands at 207 k-points, spin-polarised): 4.0 min on 4 vCPUs (Intel Xeon Platinum 8375C).", "Together these used 95 vCPU-minutes."]}}